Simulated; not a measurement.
{"formula": "Cd4Al6O12Te", "space_group": "I-43m", "property": "surface energy and band edges", "of": {"face": "(2 1 1)", "terminations": ["2 O, with O at 0.43 Å beneath it as cut", "2 Al, with 2 O at 0.34 Å and O at 0.45 Å beneath it as cut"]}, "method": {"name": "r²SCAN on a slab", "program": "dft"}, "notes": ["The cut breaks 4.1 Al–O (1.76 Å), 3.0 Cd–O (2.21 Å) and 1.0 Cd–Te (2.80 Å) bonds per nm², for the two new faces together.", "The slab's two sides differ, so its energy and stress are their means, and any pair of numbers is in the order of the terminations.", "The slab is bare and stoichiometric. A learned potential (PET-OMat) chose its cut.", "The values leave out spin–orbit coupling.", "The remaining notes are on the crystal's structure and ground state.", "The gap in r²SCAN is typically 20 to 30% too narrow, by our tests.", "With spin–orbit coupling a gap in r²SCAN is usually too narrow, so it needn't be nearer the real one than the gap without."], "caution": "Some of these results are doubtful; see the notes after them.", "values": {"mean_surface_energy_J_per_m2": null, "ionisation_energy_eV": null, "electron_affinity_eV": null}, "structure": {"cell": {"a": 8.977}, "sites": [["Cd", "8c", 0.1799, 0.1799, 0.1799], ["Al", "12d", 0.25, 0.5, 0], ["O", "24g", 0.1436, 0.1436, 0.4207], ["Te", "2a", 0, 0, 0]], "relaxed_in": "r²SCAN", "starting_structure": "a calculated one from the Materials Project", "slab": {"atoms": 115, "thickness_A": 18.3, "surface_cell": {"a": 7.77, "b": 12.7, "gamma": 90.0}}}, "ground_state": {"method": "r²SCAN", "program": "dft", "energy_above_hull_meV_per_atom": 0, "magnetic_order": "none"}, "notes_on_the_results": {"notes": ["As cut, the slab has an electric field inside, from a polar cut or from charge that passes between its sides, and it wasn't relaxed. Another termination of this face needn't have one. Such a field tilts a slab's levels, and makes its energy depend on its thickness. So its figures are unreliable, and none is given as a value."], "on_the_method": {"known_error": "None applies, since it gives no value."}}, "run_times": {"this_property": ["The learned potential PET-OMat, first guess at the structure, which DFT may not use (23 atoms): 11 s on 4 vCPUs (AMD EPYC).", "The learned potential PET-OMat, screening and relaxations of candidate slabs, 6 runs: from 81 s (at most 128 atoms, 1 face) to 8.8 min (at most 200 atoms, 1 face) on 16 vCPUs (AMD EPYC), summing to 24 min.", "r²SCAN single point, 19 runs: from 16 s (23 atoms, 66 k-points) to 9.3 min (184 atoms, 21 k-points, cell with vacuum) on 16 vCPUs (AMD EPYC), summing to 49 min.", "r²SCAN single point, 2 runs (23 atoms): 15 s (40 k-points) and 18 s (36 k-points) on 4 vCPUs (AMD EPYC).", "r²SCAN single point, 3 runs (23 atoms): from 13 s (54 k-points) to 2.5 min (539 k-points) on 4 vCPUs (Intel Xeon), summing to 3.4 min.", "r²SCAN single point, 4 runs: from 23 s (69 atoms, 9 k-points, cell with vacuum) to 5.7 min (115 atoms, 21 k-points, cell with vacuum) on 16 vCPUs (AMD EPYC), summing to 11 min.", "r²SCAN relaxation in a fixed cell, 2 runs (115 atoms, cell with vacuum): 90 s (3 k-points, 7 steps) and 6.4 min (10 k-points, 5 steps) on 16 vCPUs (AMD EPYC).", "r²SCAN relaxation in a fixed cell (69 atoms, 4 k-points, cell with vacuum, 14 steps): 2.5 min on 4 vCPUs (AMD EPYC 9R45).", "r²SCAN relaxation in a fixed cell, 2 runs (cell with vacuum): 50 s (115 atoms, 4 k-points, 7 steps) and 17 min (184 atoms, 10 k-points, 9 steps) on 16 vCPUs (AMD EPYC).", "HSE06 single point with band energies (23 atoms, 3×3×3 k-mesh, bands at 1 k-point): 53 s on 16 vCPUs (Intel Xeon).", "r²SCAN single point with band energies (23 atoms, 3×3×3 k-mesh, bands at 1 k-point): 11 s on 4 vCPUs (AMD EPYC).", "r²SCAN single point with band energies (115 atoms, 9 k-points, bands at 16 k-points, cell with vacuum): 1.8 min on 16 vCPUs (AMD EPYC).", "HSE06 single point, 2 runs (cell with vacuum): 1.9 min (69 atoms, 4 k-points) and 16 min (115 atoms, 6 k-points) on 16 vCPUs (AMD EPYC).", "Together these used 35 vCPU-hours.", "These runs were for 7 cuts of its faces together."]}}